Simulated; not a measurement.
{"formula": "Mo6Fe7", "space_group": "R-3m", "property": "Bader charges", "method": {"name": "r²SCAN, with Bader's analysis of the density", "program": "our DFT code", "known_error": "In our tests on over 100 crystals, our DFT code's and VASP's mean charges of an element differed by 0.01 e in the median, and by about 0.3 e at most, in perchlorates, where our DFT code's match a calculation with all the electrons."}, "notes": ["Sites are numbered by element in the order of the structure's list, and are given only where an element's atoms differ by 0.05 e or more.", "A Bader charge is not an oxidation state: in a salt it's usually smaller, and in an alloy it also counts how the atoms share the space.", "Our own script averages the atoms' charges, and gives any maximum of the density on a bond between two like atoms of a non-metal or metalloid to those atoms.", "Electrons between the atoms, as in an electride, count as an atom's unless the density has a maximum there.", "The remaining notes are on the crystal's structure and ground state.", "r²SCAN puts the magnetic metals Cr, Fe and Co too low in energy beside many of their compounds, so one that has been made can seem unstable, most of all where that element is among its competing phases.", "r²SCAN can give a metal moments that are too large, or that the real one lacks, and can choose the wrong order."], "structure": {"cell": {"a": 4.793, "c": 26.052}, "sites": [["Mo", "6c", 0, 0, 0.1682], ["Mo", "6c", 0, 0, 0.3499], ["Mo", "6c", 0, 0, 0.4537], ["Fe", "3a", 0, 0, 0], ["Fe", "18h", 0.1656, 0.8344, 0.7429]], "relaxed_in": "r²SCAN", "starting_structure": "a calculated one from the Materials Project"}, "values": {"mean_charges_e": {"Mo": 0.24, "Fe": -0.21}, "charges_of_unlike_sites_e": {"Mo1": 0.22, "Mo2": 0.36, "Mo3": 0.15, "Fe1": -0.13, "Fe2": -0.22}, "mean_basin_volumes_Å3": {"Mo": 15.2, "Fe": 11.6}}, "ground_state": {"method": "r²SCAN", "program": "our DFT code", "energy_above_hull_meV_per_atom": 129, "magnetic_order": "antiferromagnetic"}, "run_times": {"this_property": ["Our DFT code, r²SCAN single point with Bader charges (26 atoms, 289 k-points, spin-polarised): 1.8 min on 16 vCPUs (AMD EPYC)."]}}